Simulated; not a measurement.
{"formula": "AcCoSn2", "space_group": "Cmcm", "property": "magnetic ground state among collinear orders", "method": {"name": "r²SCAN", "program": "dft", "known_error": "On metals of V to Ni other than oxides and halides in our tests, it told rightly whether a magnet has a net moment or is an antiferromagnet in 82 of 96, made strong magnets' net moments 14% too large on average, and gave moments to 13 of 22 that have no magnetic order."}, "notes": ["The moments are spins alone, and a site's is that within a sphere whose radius is about 0.4 of its atom's shortest bond.", "The values with spin–orbit coupling rest on a further run, with no atom moved and the spins started along c. All the others leave it out.", "r²SCAN puts the magnetic metals Cr, Fe and Co too low in energy beside many of their compounds, so one that has been made can seem unstable, most of all where that element is among its competing phases.", "Plain r²SCAN's moments in the antiferromagnetic metals that we tested were about right where the measured ones are large, but 1 to 2 μB too high where those are about 2 μB or less. Plain r²SCAN also gives moments, small or large, to many metals that have no magnetic order."], "caution": "Some of these results are doubtful; see the notes after them.", "structure": {"cell": {"a": 4.659, "b": 18.937, "c": 4.606}, "sites": [["Ac", "4c", 0, 0.111, 0.25], ["Co", "4c", 0, 0.3199, 0.25], ["Sn", "4c", 0, 0.4542, 0.25], ["Sn", "4c", 0, 0.75, 0.25]], "relaxed_in": "r²SCAN", "starting_structure": "a calculated one, made by putting other elements into a structure from the Materials Project or the Crystallography Open Database and relaxing it with the learned potential PET-OMat"}, "values": {"magnetic_order": "antiferromagnetic", "kind_of_order_is_decided_in_this_method": true, "net_moment_μB_per_formula_unit": 0.0, "site_moments_μB": {"Co": [1.46, -1.46]}, "with_spin_orbit": {"sizes_of_spin_moments_μB": {"Co": 1.46}}, "without_it_on_the_same_k_points": {"sizes_of_spin_moments_μB": {"Co": 1.46}}, "list_of_orders": [{"order": "the ground state's order (spins opposed in half of the Co–Co pairs at 4.21 Å, all at 4.61 Å, all at 4.66 Å and half at 7.20 Å)", "energy_meV_per_magnetic_atom": -162}, {"order": "spins opposed in half of the Co–Co pairs at 4.21 Å, none at 4.61 Å, all at 4.66 Å and none at 7.20 Å", "energy_meV_per_magnetic_atom": -88}, {"order": "spins opposed in half of the Co–Co pairs at 4.21 Å, all at 4.61 Å, none at 4.66 Å and half at 7.20 Å", "energy_meV_per_magnetic_atom": -73}, {"order": "spins opposed in all of the Co–Co pairs at 4.21 Å, none at 4.61 Å, none at 4.66 Å and all at 7.20 Å", "energy_meV_per_magnetic_atom": -6.4}, {"order": "parallel spins", "energy_meV_per_magnetic_atom": 0}]}, "ground_state": {"method": "r²SCAN", "program": "dft", "energy_above_hull_meV_per_atom": 8}, "notes_on_the_results": {"notes": ["By their coarse meshes of k-points, the list's energies can be several meV off.", "Spins are opposed in half of the Co–Co pairs at 4.21 Å and in all at 4.61 Å. The spins form alternating (111) layers, 3.2 Å apart. Only some starts reach its moments, and DFT often gives such a metal moments that the real one lacks, so this one's may not be real.", "This is the lowest state found from 17 collinear starts. The list's distances and energies, per Co, are from rougher runs with fewer k-points, on one structure close to the final one. With the two compared states relaxed and with the full k-points, this state lies 156 meV per Co below the state without moments. The list leaves out further states, from −3.3 up.", "In its magnetic order, a distortion strains the crystal by up to 0.2% and shifts atoms by up to 0.01 Å, which is averaged out in the structure that is given."]}}